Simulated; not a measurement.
{"formula": "C20H19N", "space_group": "P-1", "property": "electric field gradients and quadrupole couplings", "method": {"name": "r²SCAN+rVV10", "program": "dft", "known_error": "In our tests on 74 crystals, 83 quadrupole couplings of various elements lay typically 10% from the measured ones, and within 25% four times in five, though small ones can be far off."}, "notes": ["The gradients are for atoms at rest. Vzz is the tensor's principal value of largest size. A coupling is the size of eQVzz/h, for the isotope's tabulated quadrupole moment Q (Stone, IAEA, INDC(NDS)-0833, 2021). A site's number counts its element's sites in the structure's order.", "Our tests had no ²H, and no ¹⁴N in a molecule. Where water or a CH₃, NH₃ or NH₄ group turns, a measured coupling is an average, and can be far smaller.", "The remaining notes are on the crystal's structure and ground state.", "In a crystal of molecules, the gap in r²SCAN+rVV10 was typically 35 to 45% narrower than by G₀W₀ in our tests."], "caution": "Some of these results are doubtful; see the notes after them.", "structure": {"cell": {"a": 9.211, "b": 9.347, "c": 10.009, "alpha": 68.49, "beta": 82.68, "gamma": 61.7}, "sites": [["C", "2i", 0.0494, -0.003, 0.1798], ["C", "2i", 0.0765, 0.9738, 0.7246], ["C", "2i", 0.0888, 0.2495, 0.6732], ["C", "2i", 0.0984, 0.2126, 0.2075], ["C", "2i", 0.1042, 0.8513, 0.6617], ["C", "2i", 0.1401, 0.0886, 0.1428], ["C", "2i", 0.1708, 0.0721, 0.6938], ["C", "2i", 0.1755, 0.3407, 0.6611], ["C", "2i", 0.1819, 0.3223, 0.1779], ["C", "2i", 0.2074, 0.4106, 0.0376], ["C", "2i", 0.228, 0.8153, 0.5501], ["C", "2i", 0.2314, 0.3434, 0.2929], ["C", "2i", 0.2754, 0.05, 0.0407], ["C", "2i", 0.2793, 0.5187, 0.0132], ["C", "2i", 0.3063, 0.4487, 0.2681], ["C", "2i", 0.33, 0.5373, 0.1282], ["C", "2i", 0.3432, 0.9911, 0.6948], ["C", "2i", 0.3482, 0.257, 0.6686], ["C", "2i", 0.4298, 0.0828, 0.6814], ["C", "2i", 0.4423, 0.3511, 0.6683], ["H", "2i", 0.0449, 0.6837, 0.331], ["H", "2i", 0.0768, 0.9004, 0.1317], ["H", "2i", 0.109, 0.4772, 0.6492], ["H", "2i", 0.1657, 0.3997, 0.9469], ["H", "2i", 0.1945, 0.7596, 0.4883], ["H", "2i", 0.2105, 0.2764, 0.4017], ["H", "2i", 0.2326, 0.9332, 0.4781], ["H", "2i", 0.2304, 0.1345, 0.9299], ["H", "2i", 0.2942, 0.5904, 0.904], ["H", "2i", 0.3247, 0.9169, 0.0443], ["H", "2i", 0.3526, 0.7228, 0.5989], ["H", "2i", 0.3449, 0.4626, 0.3587], ["H", "2i", 0.3766, 0.0676, 0.0654], ["H", "2i", 0.3872, 0.6207, 0.1083], ["H", "2i", 0.4118, 0.8537, 0.7119], ["H", "2i", 0.4034, 0.4059, 0.754], ["H", "2i", 0.4184, 0.4601, 0.5678], ["H", "2i", 0.4249, 0.7349, 0.3162], ["H", "2i", 0.4363, 0.984, 0.3149], ["N", "2i", 0.0178, 0.7629, 0.6957]], "relaxed_in": "r²SCAN+rVV10", "starting_structure": "a measured one from the Crystallography Open Database"}, "values": {"sites": {"C1": {"Vzz_1e21_V_per_m2": 3.11, "asymmetry": 0.19}, "C2": {"Vzz_1e21_V_per_m2": 2.47, "asymmetry": 0.34}, "C3": {"Vzz_1e21_V_per_m2": 2.91, "asymmetry": 0.16}, "C4": {"Vzz_1e21_V_per_m2": 2.28, "asymmetry": 0.53}, "C5": {"Vzz_1e21_V_per_m2": 2.58, "asymmetry": 0.45}, "C6": {"Vzz_1e21_V_per_m2": 2.77, "asymmetry": 0.26}, "C7": {"Vzz_1e21_V_per_m2": 2.41, "asymmetry": 0.48}, "C8": {"Vzz_1e21_V_per_m2": 2.95, "asymmetry": 0.05}, "C9": {"Vzz_1e21_V_per_m2": 2.65, "asymmetry": 0.36}, "C10": {"Vzz_1e21_V_per_m2": 2.94, "asymmetry": 0.12}, "C11": {"Vzz_1e21_V_per_m2": 0.69, "asymmetry": 0.83}, "C12": {"Vzz_1e21_V_per_m2": 3.09, "asymmetry": 0.08}, "C13": {"Vzz_1e21_V_per_m2": 0.97, "asymmetry": 0.11}, "C14": {"Vzz_1e21_V_per_m2": 2.98, "asymmetry": 0.13}, "C15": {"Vzz_1e21_V_per_m2": 2.8, "asymmetry": 0.24}, "C16": {"Vzz_1e21_V_per_m2": 2.92, "asymmetry": 0.18}, "C17": {"Vzz_1e21_V_per_m2": 2.91, "asymmetry": 0.12}, "C18": {"Vzz_1e21_V_per_m2": 2.91, "asymmetry": 0.39}, "C19": {"Vzz_1e21_V_per_m2": 2.78, "asymmetry": 0.19}, "C20": {"Vzz_1e21_V_per_m2": 0.51, "asymmetry": 0.6}, "H1": {"Vzz_1e21_V_per_m2": 2.88, "asymmetry": 0.06, "isotope": "2H", "quadrupole_coupling_size_MHz": 0.199, "highest_NQR_line_MHz": 0.153}, "H2": {"Vzz_1e21_V_per_m2": 2.79, "asymmetry": 0.06, "isotope": "2H", "quadrupole_coupling_size_MHz": 0.193, "highest_NQR_line_MHz": 0.148}, "H3": {"Vzz_1e21_V_per_m2": 2.69, "asymmetry": 0.07, "isotope": "2H", "quadrupole_coupling_size_MHz": 0.186, "highest_NQR_line_MHz": 0.143}, "H4": {"Vzz_1e21_V_per_m2": 2.85, "asymmetry": 0.06, "isotope": "2H", "quadrupole_coupling_size_MHz": 0.197, "highest_NQR_line_MHz": 0.151}, "H5": {"Vzz_1e21_V_per_m2": 2.83, "asymmetry": 0.03, "isotope": "2H", "quadrupole_coupling_size_MHz": 0.196, "highest_NQR_line_MHz": 0.148}, "H6": {"Vzz_1e21_V_per_m2": 2.83, "asymmetry": 0.06, "isotope": "2H", "quadrupole_coupling_size_MHz": 0.196, "highest_NQR_line_MHz": 0.15}, "H7": {"Vzz_1e21_V_per_m2": 2.8, "asymmetry": 0.03, "isotope": "2H", "quadrupole_coupling_size_MHz": 0.193, "highest_NQR_line_MHz": 0.147}, "H8": {"Vzz_1e21_V_per_m2": 2.76, "asymmetry": 0.02, "isotope": "2H", "quadrupole_coupling_size_MHz": 0.191, "highest_NQR_line_MHz": 0.144}, "H9": {"Vzz_1e21_V_per_m2": 2.89, "asymmetry": 0.06, "isotope": "2H", "quadrupole_coupling_size_MHz": 0.2, "highest_NQR_line_MHz": 0.153}, "H10": {"Vzz_1e21_V_per_m2": 2.83, "asymmetry": 0.04, "isotope": "2H", "quadrupole_coupling_size_MHz": 0.195, "highest_NQR_line_MHz": 0.149}, "H11": {"Vzz_1e21_V_per_m2": 2.8, "asymmetry": 0.03, "isotope": "2H", "quadrupole_coupling_size_MHz": 0.193, "highest_NQR_line_MHz": 0.146}, "H12": {"Vzz_1e21_V_per_m2": 2.91, "asymmetry": 0.05, "isotope": "2H", "quadrupole_coupling_size_MHz": 0.201, "highest_NQR_line_MHz": 0.153}, "H13": {"Vzz_1e21_V_per_m2": 2.79, "asymmetry": 0.04, "isotope": "2H", "quadrupole_coupling_size_MHz": 0.193, "highest_NQR_line_MHz": 0.147}, "H14": {"Vzz_1e21_V_per_m2": 2.91, "asymmetry": 0.06, "isotope": "2H", "quadrupole_coupling_size_MHz": 0.201, "highest_NQR_line_MHz": 0.154}, "H15": {"Vzz_1e21_V_per_m2": 2.87, "asymmetry": 0.06, "isotope": "2H", "quadrupole_coupling_size_MHz": 0.199, "highest_NQR_line_MHz": 0.152}, "H16": {"Vzz_1e21_V_per_m2": 2.79, "asymmetry": 0.03, "isotope": "2H", "quadrupole_coupling_size_MHz": 0.193, "highest_NQR_line_MHz": 0.146}, "H17": {"Vzz_1e21_V_per_m2": 2.83, "asymmetry": 0.03, "isotope": "2H", "quadrupole_coupling_size_MHz": 0.195, "highest_NQR_line_MHz": 0.148}, "H18": {"Vzz_1e21_V_per_m2": 2.79, "asymmetry": 0.03, "isotope": "2H", "quadrupole_coupling_size_MHz": 0.193, "highest_NQR_line_MHz": 0.146}, "H19": {"Vzz_1e21_V_per_m2": 2.88, "asymmetry": 0.06, "isotope": "2H", "quadrupole_coupling_size_MHz": 0.199, "highest_NQR_line_MHz": 0.152}, "N": {"Vzz_1e21_V_per_m2": -9.64, "asymmetry": 0.23, "Vzz_axis": "at 60° to its shortest bond (to C)", "isotope": "14N", "quadrupole_coupling_size_MHz": 4.77, "highest_NQR_line_MHz": 3.85}}}, "ground_state": {"method": "r²SCAN+rVV10", "program": "dft", "energy_above_hull_meV_per_atom": 132, "magnetic_order": "none"}, "notes_on_the_results": {"notes": ["By Löwdin's projections, N's p orbital along the axis of Vzz holds 1.62 electrons, and the two across it 1.15 each on average. These counts move charge from anions to cations, so they compare only between sites with like neighbours, and to about 0.03 electron. In our tests such counts followed large changes of a gradient, but not always those of about 10%.", "Where the asymmetry is near 1, Vzz's sign and axis say little.", "The remaining notes are on the crystal's structure and ground state.", "Its volume ends 6% smaller than in the measured structure from which it began. The calculation leaves out thermal and zero-point expansion."]}, "run_times": {"this_property": ["r²SCAN+rVV10 single point with electric field gradients (80 atoms, 4×4×4 k-mesh): 48 s on 16 vCPUs (Intel Xeon).", "r²SCAN+rVV10 single point (80 atoms, 4×4×4 k-mesh): 80 s on 16 vCPUs (Intel Xeon).", "Together these used 34 vCPU-minutes."]}}